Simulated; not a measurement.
{"material": "amorphous SiO₂/largely crystalline HfO₂ with an oxide layer of 75% Y and 25% W", "family": "dipole layers between amorphous silica and largely crystalline hafnia", "design": {"dopant": "Y", "codopant": "W", "share": 25}, "added_cations_1e14_per_cm2": {"W": 1.81, "Y": 5.44}, "method": "Learned potentials made this structure. NEP89 quenched the two films, and PET-MAD relaxed them, and then, with every mass set to 25 u, melted the middle of the stack at 5000 K, held it at 3200 K for 4.5 ps, cooled it to 1400 K in 9 ps and then to 100 K, and relaxed it. r²SCAN at 500 eV (PAW, Γ point, dipole correction) then relaxed it for up to 12 steps, towards 0.12 eV/Å. Atoms tagged 0 stayed where the potentials put them, and those tagged 2 moved as one body. The undoped stacks' and crystalline oxides' values were calculated beforehand in the DFT code, with the same PAW files. A threshold shift is the vacuum step of a blank, which is the same stack with a layer of HfO₂, less this stack's.", "check_against_measurements": "This method missed its check: for six elements, differences between mean shifts were 0.32 V off, where 0.25 was allowed and predicting no change gives 0.44. That supports a large change's direction, and not its size. The other quantities are unchecked. No measured shift was compared for W. Measured with Y alone, in other stacks: −0.14 V for 0.1 nm of its oxide, and −0.22 V for 0.7 nm (Zheng et al., IEEE Transactions on Electron Devices, 2022).", "limits": "There is no silicon channel, gate metal or fixed charge, and the layer was put at the interface by hand. The potentials have no explicit long-range electrostatics. PET-MAD's energies favour large dipoles more than r²SCAN's do, so it probably exaggerates differences between layers. The slab's free faces can set its gap. The melt's height is fixed by an assumed volume for each oxide, which the added thickness mostly repeats.", "note": "This is one small glass. Its step scatters from glass to glass by 0.6 to 1.2 V, depending on the layer, so only the mean of many is a prediction. A state's shares are as the DFT code divides it among the atoms, and another division would give other shares.", "zero_of_the_shifts": "The blank only adds HfO₂ to HfO₂, which should shift nothing, yet its vacuum step lies 0.26 ± 0.05 V from that of the stack with no layer, for an unknown cause. So the zero of these shifts is unsure by about that much, and those from the blank were mostly more negative than the measured ones.", "threshold_shift_of_all_cells_V": {"mean": -0.401, "standard_error": 0.072, "cells": 128, "mean_from_the_stack_with_no_layer": -0.137}, "r2SCAN": {"vacuum_step_hafnia_less_silica_eV": -2.539, "slab_gap_eV": 2.773, "highest_filled_state_shares": {"Si": 0.05, "O": 0.95, "Hf": 0.0, "Y": 0.0, "W": 0.0}, "lowest_empty_state_shares": {"Si": 0.0, "O": 0.38, "Hf": 0.07, "Y": 0.02, "W": 0.53}, "threshold_shift_V": 1.121, "largest_force_left_eV_per_angstrom": 0.052, "dopants": {"W": {"effective_coordination_number": 4.75, "oxygen_bond_angstrom": 1.86, "share_of_its_oxygens_on_Si": 0.0, "share_of_its_oxygens_on_Hf": 0.67}, "Y": {"effective_coordination_number": 5.32, "oxygen_bond_angstrom": 2.271, "share_of_its_oxygens_on_Si": 0.41, "share_of_its_oxygens_on_Hf": 0.59}}, "Si_O_Si_bridges": 43, "oxygens_on_one_Si": 11, "O_O_bonds": 0}, "structure_from_the_learned_potentials": {"cell_angstrom": [10.5, 10.5, 30.0], "elements": "Si O O Si Si Si Si O O Si Si O Si O O O O O O Si O O Si O O O O Si O Si O Si O O O O O O Si O O O Si O Si O Si Si O Si O Si Si O O Si O O O O O O O Si O Si O O O O O O O O O Hf Hf Hf O O O Hf O Hf O Hf O Hf Hf Hf O O O Hf O O Hf Hf O O Hf Hf O O O Hf O O Hf O O Hf O O O O O Hf Hf O O Hf O O Hf O O Hf Hf O O O O O O O O O O O Hf O O O Y Y O O O O O O O O O Y Y O W O O W Y Y O O O", "tags": "00011000001101010111011001100101111101110100111110001101111001001010101012121222221222212211211211212121112211121121212211221222211121121121112211111111111111111111111", "positions_angstrom": [[0.76, 0.581, 6.083], [4.452, 4.374, 8.249], [8.65, 3.185, 6.972], [3.801, 3.596, 12.307], [1.631, 5.696, 13.009], [4.683, 7.5, 6.782], [5.706, 1.906, 6.175], [0.191, 9.733, 6.789], [2.17, 0.05, 5.43], [8.631, 1.666, 6.383], [6.281, 7.032, 10.795], [4.719, 6.818, 10.454], [9.533, 9.768, 7.932], [8.146, 0.401, 13.308], [4.379, 6.017, 6.169], [0.528, 5.036, 12.068], [1.183, 1.844, 7.008], [1.886, 0.767, 10.731], [7.517, 4.369, 14.039], [8.404, 1.065, 11.863], [5.341, 3.475, 5.91], [7.641, 0.226, 10.735], [6.335, 5.084, 13.242], [3.704, 10.429, 7.685], [3.813, 7.754, 8.138], [5.622, 9.948, 9.361], [8.517, 8.217, 16.107], [9.352, 4.511, 7.576], [2.787, 3.875, 6.272], [0.835, 5.378, 16.009], [4.206, 8.718, 5.792], [5.308, 5.124, 15.779], [10.31, 10.01, 9.344], [5.362, 3.785, 12.807], [6.257, 0.255, 15.451], [5.212, 0.374, 11.85], [7.197, 1.58, 5.632], [6.476, 8.506, 11.419], [3.223, 4.355, 9.321], [5.215, 3.486, 15.644], [8.646, 0.603, 7.625], [3.774, 3.987, 10.758], [1.56, 3.396, 7.219], [2.054, 3.38, 8.764], [3.407, 7.194, 9.574], [2.904, 4.665, 13.135], [2.078, 8.619, 11.823], [3.492, 0.733, 11.462], [2.489, 8.29, 10.281], [7.62, 7.162, 7.931], [9.89, 1.242, 5.389], [4.726, 0.668, 8.715], [6.184, 10.018, 10.89], [2.113, 7.216, 12.637], [8.622, 8.436, 7.928], [0.48, 0.026, 10.722], [7.18, 6.819, 9.464], [4.028, 1.364, 9.96], [6.723, 5.948, 11.932], [9.582, 4.357, 9.172], [0.354, 4.46, 6.94], [0.558, 9.24, 11.738], [4.675, 0.869, 5.455], [4.265, 4.461, 6.624], [9.967, 1.209, 11.335], [3.661, 10.243, 6.06], [2.558, 5.83, 9.402], [8.454, 5.859, 7.347], [3.091, 9.784, 12.305], [5.608, 1.663, 7.792], [8.009, 2.621, 12.016], [6.298, 7.531, 7.044], [2.42, 4.972, 20.55], [6.526, 1.612, 24.608], [4.656, 8.591, 20.941], [5.088, 1.611, 23.082], [5.893, 8.548, 19.154], [10.344, 5.106, 23.078], [6.201, 10.36, 22.796], [8.971, 5.105, 24.546], [3.675, 6.866, 22.603], [10.338, 1.61, 23.08], [10.235, 3.233, 19.037], [5.086, 8.612, 23.088], [3.673, 10.364, 22.6], [7.674, 10.359, 24.18], [8.933, 3.35, 22.595], [0.483, 8.726, 19.066], [7.676, 6.858, 24.181], [7.677, 3.355, 24.178], [4.182, 9.708, 18.756], [9.749, 6.975, 18.71], [3.715, 8.616, 24.56], [3.443, 3.236, 16.908], [7.454, 8.797, 20.504], [8.927, 6.86, 22.596], [3.586, 0.027, 20.53], [8.506, 0.08, 20.535], [1.274, 8.611, 24.608], [10.026, 5.251, 20.859], [2.424, 6.86, 24.185], [8.671, 3.447, 20.398], [6.21, 3.359, 22.787], [2.358, 1.745, 20.795], [1.348, 9.15, 17.252], [3.667, 3.292, 20.364], [0.96, 3.358, 22.787], [6.532, 5.107, 24.608], [0.896, 1.519, 19.434], [7.26, 6.943, 18.829], [4.919, 5.055, 20.901], [2.426, 3.358, 24.182], [5.393, 8.418, 16.996], [2.066, 7.39, 19.419], [0.953, 6.86, 22.794], [7.872, 3.99, 18.455], [0.951, 10.361, 22.794], [8.639, 6.901, 20.514], [2.422, 10.362, 24.184], [8.967, 8.61, 24.551], [4.743, 3.75, 18.612], [3.548, 6.644, 20.573], [3.717, 1.611, 24.557], [3.682, 3.357, 22.599], [6.2, 5.065, 19.021], [6.202, 6.861, 22.797], [1.28, 5.108, 24.608], [10.338, 8.611, 23.08], [5.093, 5.108, 23.084], [0.698, 1.216, 17.314], [7.588, 1.776, 20.35], [10.076, 8.47, 20.929], [8.923, 10.361, 22.594], [7.482, 5.142, 20.667], [4.832, 1.583, 20.887], [6.527, 8.61, 24.611], [2.354, 3.016, 18.677], [4.491, 1.427, 17.312], [1.274, 1.614, 24.609], [4.71, 6.776, 18.929], [8.325, 6.622, 17.068], [1.297, 3.878, 16.41], [3.72, 5.109, 24.553], [8.967, 1.605, 24.553], [6.818, 2.307, 14.165], [8.717, 10.213, 15.236], [5.47, 5.924, 14.361], [6.63, 10.261, 18.184], [1.058, 5.887, 14.524], [2.622, 1.731, 15.66], [8.433, 1.822, 15.675], [1.437, 6.359, 17.123], [6.513, 5.585, 16.804], [9.74, 10.393, 18.983], [3.367, 2.057, 12.481], [9.793, 3.656, 11.078], [3.241, 7.691, 17.269], [0.551, 10.368, 14.873], [5.28, 10.355, 16.897], [9.69, 5.273, 16.353], [3.446, 9.78, 16.093], [1.734, 0.22, 16.133], [9.472, 3.09, 16.955], [0.906, 5.206, 19.078], [3.854, 5.396, 16.484], [1.729, 10.125, 19.801], [10.073, 1.58, 20.989]]}, "structure_after_r2SCAN": {"cell_angstrom": [10.5, 10.5, 30.0], "elements": "Si O O Si Si Si Si O O Si Si O Si O O O O O O Si O O Si O O O O Si O Si O Si O O O O O O Si O O O Si O Si O Si Si O Si O Si Si O O Si O O O O O O O Si O Si O O O O O O O O O Hf Hf Hf O O O Hf O Hf O Hf O Hf Hf Hf O O O Hf O O Hf Hf O O Hf Hf O O O Hf O O Hf O O Hf O O O O O Hf Hf O O Hf O O Hf O O Hf Hf O O O O O O O O O O O Hf O O O Y Y O O O O O O O O O Y Y O W O O W Y Y O O O", "tags": "00011000001101010111011001100101111101110100111110001101111001001010101012121222221222212211211211212121112211121121212211221222211121121121112211111111111111111111111", "positions_angstrom": [[0.76, 0.581, 6.083], [4.452, 4.374, 8.249], [8.65, 3.185, 6.972], [3.802, 3.635, 12.306], [1.641, 5.744, 12.978], [4.683, 7.5, 6.782], [5.706, 1.906, 6.175], [0.191, 9.733, 6.789], [2.17, 0.05, 5.43], [8.631, 1.666, 6.383], [6.265, 7.076, 10.78], [4.7, 6.855, 10.468], [9.533, 9.768, 7.932], [8.133, 0.482, 13.346], [4.379, 6.017, 6.169], [0.54, 5.07, 12.046], [1.183, 1.844, 7.008], [1.867, 0.813, 10.748], [7.502, 4.494, 14.055], [8.397, 1.116, 11.885], [5.341, 3.475, 5.91], [7.628, 0.272, 10.773], [6.314, 5.179, 13.237], [3.704, 10.429, 7.685], [3.813, 7.754, 8.138], [5.628, 9.965, 9.372], [8.509, 8.476, 16.205], [9.352, 4.511, 7.576], [2.787, 3.875, 6.272], [0.792, 5.622, 15.991], [4.206, 8.718, 5.792], [5.276, 5.332, 15.77], [10.294, 10.034, 9.352], [5.353, 3.857, 12.834], [6.236, 0.498, 15.481], [5.203, 0.41, 11.854], [7.197, 1.58, 5.632], [6.468, 8.54, 11.418], [3.223, 4.36, 9.316], [5.196, 3.696, 15.682], [8.646, 0.603, 7.625], [3.793, 4.005, 10.755], [1.56, 3.396, 7.219], [2.054, 3.38, 8.764], [3.395, 7.204, 9.569], [2.899, 4.703, 13.135], [2.082, 8.653, 11.791], [3.485, 0.769, 11.461], [2.48, 8.322, 10.25], [7.62, 7.162, 7.931], [9.89, 1.242, 5.389], [4.726, 0.668, 8.715], [6.175, 10.052, 10.901], [2.143, 7.249, 12.6], [8.622, 8.436, 7.928], [0.469, 0.058, 10.725], [7.166, 6.842, 9.461], [4.013, 1.367, 9.952], [6.716, 5.993, 11.912], [9.582, 4.357, 9.172], [0.354, 4.46, 6.94], [0.561, 9.265, 11.734], [4.675, 0.869, 5.455], [4.265, 4.461, 6.624], [9.956, 1.229, 11.362], [3.661, 10.243, 6.06], [2.552, 5.835, 9.414], [8.454, 5.859, 7.347], [3.089, 9.814, 12.288], [5.608, 1.663, 7.792], [8.024, 2.677, 12.054], [6.298, 7.531, 7.044], [2.386, 5.2, 20.497], [6.477, 1.846, 24.592], [4.615, 8.819, 20.932], [5.039, 1.845, 23.066], [5.858, 8.79, 19.15], [10.294, 5.34, 23.062], [6.151, 10.594, 22.779], [8.922, 5.339, 24.53], [3.625, 7.1, 22.587], [10.289, 1.844, 23.063], [10.202, 3.451, 19.015], [5.037, 8.846, 23.072], [3.623, 10.598, 22.584], [7.624, 10.593, 24.164], [8.884, 3.585, 22.579], [0.447, 8.95, 19.029], [7.627, 7.093, 24.164], [7.628, 3.59, 24.162], [4.134, 9.938, 18.751], [9.711, 7.193, 18.702], [3.666, 8.85, 24.544], [3.416, 3.475, 16.903], [7.423, 9.034, 20.503], [8.877, 7.095, 22.58], [3.535, 0.254, 20.519], [8.476, 0.318, 20.506], [1.225, 8.845, 24.591], [9.998, 5.478, 20.841], [2.374, 7.095, 24.169], [8.642, 3.691, 20.375], [6.16, 3.593, 22.771], [2.312, 1.971, 20.793], [1.357, 9.41, 17.252], [3.624, 3.516, 20.345], [0.911, 3.592, 22.771], [6.483, 5.341, 24.592], [0.861, 1.742, 19.416], [7.216, 7.18, 18.844], [4.877, 5.293, 20.894], [2.376, 3.592, 24.165], [5.377, 8.665, 17.015], [2.017, 7.615, 19.407], [0.904, 7.094, 22.778], [7.858, 4.269, 18.446], [0.902, 10.596, 22.778], [8.604, 7.134, 20.503], [2.372, 10.596, 24.168], [8.918, 8.845, 24.534], [4.717, 3.982, 18.615], [3.501, 6.877, 20.55], [3.667, 1.845, 24.54], [3.632, 3.591, 22.583], [6.154, 5.31, 19.025], [6.152, 7.096, 22.78], [1.231, 5.342, 24.591], [10.288, 8.845, 23.064], [5.043, 5.342, 23.067], [0.681, 1.436, 17.296], [7.565, 2.019, 20.317], [10.042, 8.705, 20.91], [8.874, 10.595, 22.577], [7.44, 5.375, 20.675], [4.785, 1.81, 20.874], [6.478, 8.844, 24.594], [2.337, 3.209, 18.674], [4.443, 1.66, 17.328], [1.225, 1.848, 24.593], [4.664, 7.002, 18.918], [8.282, 6.849, 17.082], [1.246, 4.152, 16.51], [3.671, 5.344, 24.536], [8.917, 1.84, 24.537], [6.841, 2.433, 14.148], [8.795, 10.417, 15.265], [5.453, 6.064, 14.322], [6.591, 10.516, 18.222], [1.036, 5.979, 14.474], [2.581, 2.008, 15.639], [8.467, 2.006, 15.668], [1.376, 6.658, 17.065], [6.46, 5.836, 16.8], [9.708, 10.618, 18.956], [3.373, 2.096, 12.488], [9.804, 3.695, 11.071], [3.217, 7.935, 17.24], [0.583, 10.59, 14.838], [5.254, 10.602, 16.913], [9.646, 5.528, 16.325], [3.446, 10.034, 16.064], [1.737, 0.473, 16.113], [9.42, 3.349, 16.93], [0.874, 5.433, 19.025], [3.819, 5.628, 16.465], [1.68, 10.343, 19.814], [10.036, 1.805, 20.976]]}, "run_times": ["melt and quench of 2 cells with the learned potential PET-MAD, 64 runs (167 atoms): 2,083 to 6,681 s each on 4 vCPUs (AMD EPYC, Intel Xeon).", "r²SCAN relaxation, 128 runs (167 atoms): 107 to 625 s each on 16 vCPUs (AMD EPYC, Intel Xeon).", "HSE06 single point, 4 runs (167 atoms): 434 to 575 s each on 16 vCPUs (AMD EPYC)."]}